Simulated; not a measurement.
{"series": "the step Si–H–Si → Si–Si + H on a nearby anion, in a cell of charge +1, at the O vacancy of amorphous SiO₂ in a stack of SiO₂ on the polar faces of GaN, by its depth at interface 1, the Ga face, (0001), of GaN under SiO₂", "what_changes": "its depth, and with it the local bonds and strain, which differ from site to site", "about": "These values are gathered from the members' own records, and the series may have further members that aren't given here. A pair of members is compared in the methods that have both. The methods disagree on it if two put it in opposite orders, each by more than any stated margin, and it's otherwise too close to tell if one is within that margin. Signs are counted likewise. A percentage is null where the mean size is within the margin. Agreement between methods doesn't show that they're right.", "quantities": [{"quantity": "the barrier from the start, in eV", "methods_and_checks": ["Plane-wave PAW DFT, with waves that fade out about a cutoff of 510 eV and end at 561, the one k-point (¼, ¼, ¼) and 0.01 eV of Gaussian smearing. A learned potential proposed each route, and r²SCAN and HSE06 each relaxed its ends and its elastic band, unless a member's note says otherwise. The other hybrids are single points on HSE06's path, and the other functionals on r²SCAN's. Each member has its own lowest route, so the partner atoms can differ, as well as what the series changes. A route has a start and an end. Each is this route's own local minimum, with the reactants or the products side by side, and their lowest form can lie well under it. Against 10 measured activation energies of H₂'s reaction with dangling bonds and of the H's loss, with zero-point terms, HSE06 was 0.35 eV off on average (16% of their size). That missed our marks, but beat predicting no change between like cases. The others' mean misses were: HISS 0.36 eV (17%), r²SCAN 0.39 eV (18%). At the Si and Ge of a channel, its barriers counted from H₂ in the gas were on average 0.33 eV too low (21%), and its energies to free an H atom 0.48 eV too high (18%). Some of the measured barriers count from H₂ dissolved in the oxide, which could move that first error by 0.1 eV (6%) either way. Those are all in Si, SiGe, SiC or SiO₂, and no other material's, passivant's or step's energy was checked."], "members": [{"member": "at a depth of 3.0 Å (O263, which was bonded to four O)", "note": "In r²SCAN another route's end, with the products placed otherwise, lies 0.39 eV under this one's, so the barrier from there is that much higher.", "HSE06": 2.23, "HISS": 2.51, "r²SCAN": 2.24}, {"member": "at a depth of 6.1 Å (O218, which was bonded to four O)", "note": "In HSE06 the path passes a well of at least 0.39 eV, so it is more than one step, and only one of its tops was climbed. In r²SCAN the path passes a well of at least 0.40 eV, so it is more than one step, and only one of its tops was climbed. In r²SCAN another route's end, with the products placed otherwise, lies 0.42 eV under this one's, so the barrier from there is that much higher.", "HSE06": 1.98, "HISS": 2.24, "r²SCAN": 1.98}], "agreement": {"margin": 0.05, "all methods": {"on_each_member's_sign": {"agree": 2, "disagree": 0}, "on_each_pair's_order": {"agree": 1, "disagree": 0}}, "HISS against HSE06": {"on_each_member's_sign": {"agree": 2, "disagree": 0}, "on_each_pair's_order": {"agree": 1, "disagree": 0}, "mean_difference": 0.27, "mean_absolute_difference_as_percent_of_the_mean_size": 12.8, "mean_absolute_difference_in_changes_between_members_as_percent_of_their_mean_size": 8.0}, "r²SCAN against HSE06": {"on_each_member's_sign": {"agree": 2, "disagree": 0}, "on_each_pair's_order": {"agree": 1, "disagree": 0}, "mean_difference": 0.005, "mean_absolute_difference_as_percent_of_the_mean_size": 0.2, "mean_absolute_difference_in_changes_between_members_as_percent_of_their_mean_size": 4.0}}}, {"quantity": "the reverse barrier, in eV", "methods_and_checks": ["Plane-wave PAW DFT, with waves that fade out about a cutoff of 510 eV and end at 561, the one k-point (¼, ¼, ¼) and 0.01 eV of Gaussian smearing. A learned potential proposed each route, and r²SCAN and HSE06 each relaxed its ends and its elastic band, unless a member's note says otherwise. The other hybrids are single points on HSE06's path, and the other functionals on r²SCAN's. Each member has its own lowest route, so the partner atoms can differ, as well as what the series changes. A route has a start and an end. Each is this route's own local minimum, with the reactants or the products side by side, and their lowest form can lie well under it. Against 10 measured activation energies of H₂'s reaction with dangling bonds and of the H's loss, with zero-point terms, HSE06 was 0.35 eV off on average (16% of their size). That missed our marks, but beat predicting no change between like cases. The others' mean misses were: HISS 0.36 eV (17%), r²SCAN 0.39 eV (18%). At the Si and Ge of a channel, its barriers counted from H₂ in the gas were on average 0.33 eV too low (21%), and its energies to free an H atom 0.48 eV too high (18%). Some of the measured barriers count from H₂ dissolved in the oxide, which could move that first error by 0.1 eV (6%) either way. Those are all in Si, SiGe, SiC or SiO₂, and no other material's, passivant's or step's energy was checked."], "members": [{"member": "at a depth of 3.0 Å (O263, which was bonded to four O)", "note": "In r²SCAN another route's end, with the products placed otherwise, lies 0.39 eV under this one's, so the barrier from there is that much higher.", "HSE06": 1.69, "HISS": 1.84, "r²SCAN": 1.59}, {"member": "at a depth of 6.1 Å (O218, which was bonded to four O)", "note": "In HSE06 the path passes a well of at least 0.39 eV, so it is more than one step, and only one of its tops was climbed. In r²SCAN the path passes a well of at least 0.40 eV, so it is more than one step, and only one of its tops was climbed. In r²SCAN another route's end, with the products placed otherwise, lies 0.42 eV under this one's, so the barrier from there is that much higher.", "HSE06": 0.74, "HISS": 0.79, "r²SCAN": 0.63}], "agreement": {"margin": 0.05, "all methods": {"on_each_member's_sign": {"agree": 2, "disagree": 0}, "on_each_pair's_order": {"agree": 1, "disagree": 0}}, "HISS against HSE06": {"on_each_member's_sign": {"agree": 2, "disagree": 0}, "on_each_pair's_order": {"agree": 1, "disagree": 0}, "mean_difference": 0.1, "mean_absolute_difference_as_percent_of_the_mean_size": 8.2, "mean_absolute_difference_in_changes_between_members_as_percent_of_their_mean_size": 10.5}, "r²SCAN against HSE06": {"on_each_member's_sign": {"agree": 2, "disagree": 0}, "on_each_pair's_order": {"agree": 1, "disagree": 0}, "mean_difference": -0.105, "mean_absolute_difference_as_percent_of_the_mean_size": 8.6, "mean_absolute_difference_in_changes_between_members_as_percent_of_their_mean_size": 1.1}}}, {"quantity": "the reaction energy, in eV", "methods_and_checks": ["Plane-wave PAW DFT, with waves that fade out about a cutoff of 510 eV and end at 561, the one k-point (¼, ¼, ¼) and 0.01 eV of Gaussian smearing. A learned potential proposed each route, and r²SCAN and HSE06 each relaxed its ends and its elastic band, unless a member's note says otherwise. The other hybrids are single points on HSE06's path, and the other functionals on r²SCAN's. Each member has its own lowest route, so the partner atoms can differ, as well as what the series changes. A route has a start and an end. Each is this route's own local minimum, with the reactants or the products side by side, and their lowest form can lie well under it. Against 10 measured activation energies of H₂'s reaction with dangling bonds and of the H's loss, with zero-point terms, HSE06 was 0.35 eV off on average (16% of their size). That missed our marks, but beat predicting no change between like cases. The others' mean misses were: HISS 0.36 eV (17%), r²SCAN 0.39 eV (18%). At the Si and Ge of a channel, its barriers counted from H₂ in the gas were on average 0.33 eV too low (21%), and its energies to free an H atom 0.48 eV too high (18%). Some of the measured barriers count from H₂ dissolved in the oxide, which could move that first error by 0.1 eV (6%) either way. Those are all in Si, SiGe, SiC or SiO₂, and no other material's, passivant's or step's energy was checked."], "members": [{"member": "at a depth of 3.0 Å (O263, which was bonded to four O)", "note": "In r²SCAN another route's end, with the products placed otherwise, lies 0.39 eV under this one's, so the barrier from there is that much higher.", "HSE06": 0.54, "HISS": 0.68, "r²SCAN": 0.65}, {"member": "at a depth of 6.1 Å (O218, which was bonded to four O)", "note": "In HSE06 the path passes a well of at least 0.39 eV, so it is more than one step, and only one of its tops was climbed. In r²SCAN the path passes a well of at least 0.40 eV, so it is more than one step, and only one of its tops was climbed. In r²SCAN another route's end, with the products placed otherwise, lies 0.42 eV under this one's, so the barrier from there is that much higher.", "HSE06": 1.24, "HISS": 1.45, "r²SCAN": 1.35}], "agreement": {"margin": 0.05, "all methods": {"on_each_member's_sign": {"agree": 2, "disagree": 0}, "on_each_pair's_order": {"agree": 1, "disagree": 0}}, "HISS against HSE06": {"on_each_member's_sign": {"agree": 2, "disagree": 0}, "on_each_pair's_order": {"agree": 1, "disagree": 0}, "mean_difference": 0.175, "mean_absolute_difference_as_percent_of_the_mean_size": 19.7, "mean_absolute_difference_in_changes_between_members_as_percent_of_their_mean_size": 10.0}, "r²SCAN against HSE06": {"on_each_member's_sign": {"agree": 2, "disagree": 0}, "on_each_pair's_order": {"agree": 1, "disagree": 0}, "mean_difference": 0.11, "mean_absolute_difference_as_percent_of_the_mean_size": 12.4, "mean_absolute_difference_in_changes_between_members_as_percent_of_their_mean_size": 0.0}}}]}